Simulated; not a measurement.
{"formula": "Ti4Sb", "space_group": "Imma", "property": "plasma frequency and Fermi velocity", "method": {"name": "r²SCAN", "program": "The DFT code and BoltzTraP2 26.3.1", "known_error": "In our tests on 28 metals, its plasma frequencies missed the measured ones by 13% in the median and were mostly too high, most of all in the magnets Fe and FeSn, at 1.7 and 2.6 times the measured."}, "notes": ["BoltzTraP2 interpolated the bands from 1331 irreducible k-points. The sums over the Fermi surface are at 300 K, without spin–orbit coupling. The plasma frequency is Drude's, unscreened. All electrons are taken to have one mean free path λ, which isn't calculated. Correlations that make electrons heavier are left out.", "These are the figures of the magnetic order that is given, and can change much with that order.", "The remaining notes are on the crystal's structure and ground state.", "r²SCAN can give a metal moments that are too large, or that the real one lacks, and can choose the wrong order."], "caution": "The crystal's structure or ground state is in some doubt; see the notes after the results.", "structure": {"cell": {"a": 4.624, "b": 5.585, "c": 13.53}, "sites": [["Ti", "4a", 0, 0, 0], ["Ti", "4e", 0, 0.25, 0.3979], ["Ti", "8h", 0, 0.0121, 0.198], ["Sb", "4e", 0, 0.25, 0.6108]], "relaxed_in": "r²SCAN", "starting_structure": "a calculated one from the Alexandria database"}, "values": {"plasma_frequency_eV": 1.99, "rms_fermi_velocity_1e5_m_per_s": 1.85, "resistivity_times_mean_free_path_1e-16_ohm_m2": 25.9, "lowest_plasma_frequency_eV": 1.86, "highest_plasma_frequency_eV": 2.08, "resistivity_times_mean_free_path_along_best_axis_1e-16_ohm_m2": 25.1, "resistivity_times_mean_free_path_along_worst_axis_1e-16_ohm_m2": 26.5, "spin_polarisation_of_current_percent": 45}, "ground_state": {"method": "r²SCAN", "program": "dft", "energy_above_hull_meV_per_atom": 68, "magnetic_order": "ferrimagnetic", "kind_of_order_is_decided_in_this_method": false}, "notes_on_the_results": {"notes": ["The plasma frequency is 2.08 eV along c, 2.01 along b and 1.86 along a, with a root mean square of 1.99.", "The resistivity times λ is 25.1 × 10⁻¹⁶ Ω m² along c, 26.1 along a and 26.5 along b, with a harmonic mean of 25.9.", "The mean plasma frequency is 1.69 eV for the majority spin and 1.04 eV for the minority spin, which add in squares. In these sums the two spins have 0.51 and 0.26 states per eV and atom, with root-mean-square velocities of 1.94 and 1.66 × 10⁵ m/s. With one relaxation time, the current's spin polarisation is 45%, in favour of the majority spin.", "The remaining notes are on the crystal's structure and ground state.", "The magnetic order is undecided, since the lowest states are too close to rank with confidence."]}, "run_times": {"this_property": ["r²SCAN single point with band energies, 8 runs (10 atoms, 540 k-points, spin-polarised): from 25 s (bands at 192 k-points) to 51 s (bands at 666 k-points) on 16 vCPUs (AMD EPYC), summing to 5.0 min.", "BoltzTraP2, band interpolation and Boltzmann transport, 4 runs (10 atoms, 17 bands): from 12 s (79 irreducible k-points) to 34 s (1,331 irreducible k-points) on 4 vCPUs (AMD EPYC), summing to 76 s.", "Together these used 86 vCPU-minutes."]}}